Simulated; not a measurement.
{"formula": "Ca2PdPt3Si4", "space_group": "P-4m2", "property": "plasma frequency and Fermi velocity", "method": {"name": "r²SCAN", "program": "The DFT code and BoltzTraP2 26.3.1", "known_error": "In our tests on 28 metals, its plasma frequencies missed the measured ones by 13% in the median and were mostly too high, most of all in the magnets Fe and FeSn, at 1.7 and 2.6 times the measured."}, "notes": ["BoltzTraP2 interpolated the bands from 720 irreducible k-points. The sums over the Fermi surface are at 300 K, without spin–orbit coupling. The plasma frequency is Drude's, unscreened. All electrons are taken to have one mean free path λ, which isn't calculated. Correlations that make electrons heavier are left out."], "structure": {"cell": {"a": 4.187, "c": 9.908}, "sites": [["Ca", "2g", 0, 0.5, 0.2542], ["Pd", "1a", 0, 0, 0], ["Pt", "1b", 0.5, 0.5, 0], ["Pt", "2g", 0, 0.5, 0.6261], ["Si", "1c", 0.5, 0.5, 0.5], ["Si", "1d", 0, 0, 0.5], ["Si", "2g", 0, 0.5, 0.8693]], "relaxed_in": "r²SCAN", "starting_structure": "a calculated one from the Alexandria database"}, "values": {"plasma_frequency_eV": 4.72, "rms_fermi_velocity_1e5_m_per_s": 6.01, "resistivity_times_mean_free_path_1e-16_ohm_m2": 13.8, "lowest_plasma_frequency_eV": 2.33, "highest_plasma_frequency_eV": 5.54, "resistivity_times_mean_free_path_along_best_axis_1e-16_ohm_m2": 10.0, "resistivity_times_mean_free_path_along_worst_axis_1e-16_ohm_m2": 58.1}, "ground_state": {"method": "r²SCAN", "program": "dft", "energy_above_hull_meV_per_atom": 0, "magnetic_order": "none"}, "notes_on_the_results": {"notes": ["The plasma frequency is 5.54 eV in the ab plane and 2.33 along c, with a root mean square of 4.72. On their own k-mesh, these sums have 0.41 states per eV and atom at the Fermi level.", "The resistivity times λ is 10.0 × 10⁻¹⁶ Ω m² in the ab plane and 58.1 along c, with a harmonic mean of 13.8."]}, "run_times": {"this_property": ["r²SCAN single point with band energies (10 atoms, 256 k-points, bands at 56 k-points): 25 s on 4 vCPUs (AMD EPYC).", "r²SCAN single point with band energies, 6 runs (10 atoms, 256 k-points): from 17 s (bands at 126 k-points) to 34 s (bands at 720 k-points) on 16 vCPUs (AMD EPYC), summing to 2.0 min.", "BoltzTraP2, band interpolation and Boltzmann transport, 4 runs (10 atoms, 7 bands): from 4 s (56 irreducible k-points) to 12 s (300 irreducible k-points) on 4 vCPUs (Intel Xeon), summing to 29 s.", "Together these used 36 vCPU-minutes."]}}